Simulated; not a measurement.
{"formula": "Ni7Ge", "space_group": "Fm-3m", "property": "vacancy", "of": {"defect": "Ni vacancy", "site": ["Ni", "24d", 0, 0.25, 0.25], "charge": 0}, "method": {"name": "r²SCAN supercell, relaxed in a fixed cell", "program": "dft", "known_error": "In 25 pure metals the vacancy's energy was 0.3 eV from the measured one on average and up to 1.1 eV off; no alloy or metallic compound was checked, and of magnetic compounds only two oxides, whose O vacancies were 0.3 and 0.9 eV too high."}, "notes": ["It is in a ferromagnetic supercell of 64 atoms that repeats every 9.9 Å.", "An element's sites are numbered in the order in which the structure lists them.", "The remaining notes are on the crystal's structure and ground state.", "r²SCAN can give a metal moments that are too large, or that the real one lacks, and can choose the wrong order."], "caution": "Some of these results are doubtful; see the notes after them.", "values": {"formation_energy_with_its_atom_put_in_its_element_eV": 1.3, "the_same_with_no_atom_moved_eV": 1.39, "element_as": "ferromagnetic fcc Ni (space group Fm-3m)", "change_of_net_moment_muB": -0.8}, "structure": {"cell": {"a": 7.02}, "sites": [["Ni", "4a", 0, 0, 0], ["Ni", "24d", 0, 0.25, 0.25], ["Ge", "4b", 0.5, 0.5, 0.5]], "relaxed_in": "r²SCAN", "starting_structure": "a calculated one from the Alexandria database"}, "ground_state": {"method": "r²SCAN", "program": "dft", "energy_above_hull_meV_per_atom": 21, "magnetic_order": "ferromagnetic"}, "notes_on_the_results": {"notes": ["Of the sites that DFT relaxed, the cheapest is Ni2.", "Relaxing moves the nearest atoms: 10 Ni by 0.02 Å inwards; 2 Ge by 0.07 Å inwards.", "A learned potential (PET-OMat) gave DFT its first guesses, and found no other low minimum by pushing the atoms around this vacancy. Also relaxed: Ni1, 0.34 eV higher (its largest move is Ge's 0.02 Å). That comparison is only on the relaxation's coarser k-points.", "The crystal lies above a mixture that has elemental Ni, so Ni's chemical potential in it may be above the element's, which would raise the energy by as much."]}, "run_times": {"this_property": ["The learned potential PET-OMat, relaxations of a supercell with a vacancy (63 atoms, 2 defect positions): 29 s on 16 vCPUs (Intel Xeon).", "r²SCAN relaxation in a fixed cell (63 atoms, 3×3×3 k-mesh, spin-polarised, 4 steps): 79 s on 16 vCPUs (AMD EPYC).", "r²SCAN relaxation in a fixed cell (63 atoms, 3×3×3 k-mesh, spin-polarised, 4 steps): 2.7 min on 4 vCPUs (Intel Xeon Platinum 8488C).", "r²SCAN relaxation in a fixed cell (64 atoms, 3×3×3 k-mesh, spin-polarised, 4 steps): 6 s on one H100 GPU.", "r²SCAN single point, 2 runs (8 atoms, spin-polarised): 8 s (6×6×6 k-mesh) and 16 s (12×12×12 k-mesh) on 4 vCPUs (Intel Xeon 6975P-C).", "r²SCAN single point, 2 runs (63 atoms, 3×3×3 k-mesh, spin-polarised): 99 s to 2.9 min each on 4 vCPUs (AMD EPYC).", "r²SCAN single point (63 atoms, 6×6×6 k-mesh, spin-polarised): 5.8 min on 16 vCPUs (AMD EPYC).", "Together these used 2.5 vCPU-hours and 6 s of an H100.", "Its runs, timed or not, include those on the perfect crystal, but not any shared ones behind its element's energy."]}}